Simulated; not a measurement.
{"formula": "Tl", "space_group": "P6_3/mmc", "property": "the elastic constants, and the bulk, shear and Young's moduli", "method": {"name": "small strains, starting from the crystal as relaxed in BLYP", "program": "our DFT code", "run_in": "BLYP", "as_run": ["Our DFT code strained the relaxed crystal, in BLYP."], "by_quantity": ["bulk modulus: BLYP, Hill's mean"], "in_general": "The cell is strained slightly along each independent direction, its atoms are relaxed, and the elastic constants are read from the stresses, in the ground state's own method and magnetic order. The moduli are Hill's means for a dense polycrystal at 0 K. They say how a perfect crystal gives at first, and nothing of when it yields or breaks. Our DFT code, VASP or ABINIT gives the forces and stresses, and our own scripts fit the constants to them. Outside our DFT code they also relax the atoms, and they correct VASP's stress for its cutoff."}, "notes": ["Our DFT code strained the relaxed crystal, in BLYP."], "caution": "Some of these results are doubtful; see the notes after them.", "values": {"bulk_modulus_in_GPa": 18, "shear_modulus_in_GPa": 3, "Young's_modulus_in_GPa": 9}, "structure": {"cell": {"a": 3.812, "c": 5.667}, "sites": [["Tl", "2c", "1/3", "2/3", 0.25]], "relaxed_in": "BLYP", "starting_structure": "a measured one from the Crystallography Open Database"}, "notes_on_the_results": {"notes": ["Elastic constants in GPa (atoms relaxed under strains of about 2%, x along a and y in the plane of a and b): C₁₁ = 18.9, C₁₂ = 15.9, C₁₃ = 16.1, C₃₃ = 32.2, C₄₄ = 5.4.", "A polycrystal, by Hill's mean: bulk modulus 17.9 GPa, shear modulus 3.3 GPa, Young's modulus 9.2 GPa, Poisson's ratio 0.41. The crystal is so anisotropic that the mean is only a rough guide, since Reuss's and Voigt's bounds put the shear modulus between 2.6 and 3.9 GPa."]}, "run_times": {"this_calculation": ["Our DFT code, BLYP relaxation in a fixed cell for the elastic constants, 2 runs (2 atoms, 6,615 k-points, 1 step): 4 to 5 s each on 4 vCPUs (AMD EPYC).", "Our DFT code, BLYP relaxation in a fixed cell for the elastic constants, 2 runs (2 atoms, 6,615 k-points, 3 steps): 14 to 17 s each on 16 vCPUs (AMD EPYC).", "Together these used 8.9 vCPU-minutes."]}}